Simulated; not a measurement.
{"formula": "TlSc2F7", "space_group": "Cmmm", "property": "lattice thermal conductivity", "of": {"temperature_K": 600}, "method": {"name": "the phonons' Boltzmann equation by relaxation times, with three-phonon and isotope scattering, and wave-like tunnelling between branches, on forces from r²SCAN", "program": "The DFT code and phono3py 4.13, with our own scripts for the force constants", "known_error": "In our tests near 300 K, some in PBEsol, crystals that were too anharmonic for this method or had imaginary modes came out at 0.3 to 4 times the measured value."}, "notes": ["The crystal is taken as perfectly ordered, and any mixing of its elements on one kind of site, as in a solid solution, would usually lower the conductivity, and greatly if their masses differ widely.", "An element's sites are numbered in the order in which the structure lists them.", "Wavevectors q are in the reciprocal axes of the conventional cell. After ≡ comes the shortest equivalent one.", "The vibrations are calculated without spin–orbit coupling, which can shift them with such heavy atoms.", "The remaining notes are on the crystal's structure and ground state.", "The gap of a halide in r²SCAN is typically 25 to 35% too narrow, by our tests."], "caution": "Some of these results are doubtful; see the notes after them.", "values": {"conductivity_W_per_m_K": null}, "structure": {"cell": {"a": 6.532, "b": 10.792, "c": 4.068}, "sites": [["Tl", "2a", 0, 0, 0], ["Sc", "4j", 0, 0.3088, 0.5], ["F", "2c", 0.5, 0, 0.5], ["F", "4i", 0, 0.302, 0], ["F", "8q", 0.1895, 0.1475, 0.5]], "relaxed_in": "r²SCAN", "starting_structure": "a calculated one, made by putting other elements into a structure from the Materials Project or the Crystallography Open Database and relaxing it with the learned potential PET-OMat"}, "ground_state": {"method": "r²SCAN", "program": "dft", "energy_above_hull_meV_per_atom": 0, "magnetic_order": "none"}, "notes_on_the_results": {"notes": ["The conductivity isn't settled, since the fitted force constants give imaginary phonons, among them one of 4i cm⁻¹ at q = (1, 0, 1/2) ≡ (0, 1, 1/2) (in the Brillouin zone of Cmmm), moving the atoms mostly along a, with 77% of its kinetic energy on Tl and 23% on F (12% on F3 and 11% on F2), which may be the fit's error or a real instability.", "With the imaginary modes simply left out, phono3py gives 1.9 W/(m K) at 600 K, as a mean over directions, with principal values from 1.2 to 2.4. That is by relaxation times and tunnelling, and without four-phonon scattering. It may be far off, and counts as no value. In our test in DFT, five real crystals with modes of up to 110i cm⁻¹ came out at 0.3 to 1.9 times their measured conductivities.", "In its harmonic spectrum, by frozen waves, a mode at Γ or on the zone's boundary is too soft, beside the calculation's noise, to be sure of its frequency or that it's real."]}, "run_times": {"this_property": ["Drawing of randomly displaced supercells: 1 s on 4 vCPUs (AMD EPYC).", "r²SCAN single point, 114 runs: from 6 s (30 atoms, 4 k-points) to 35 s (50 atoms, 6 k-points) on 4 vCPUs (Intel Xeon), summing to 34 min.", "r²SCAN single point, 18 runs (50 atoms): from 8 s to 19 s (both of those: 2×2×2 k-mesh) on 16 vCPUs (Intel Xeon), summing to 3.5 min.", "r²SCAN DFPT permittivity and Born charges with their ground state (10 atoms, 72 k-points, further k-points of its own for the field's response): 12 s on 16 vCPUs (Intel Xeon).", "phono3py, harmonic phonons, after a fit of force constants to given forces (10 atoms, 910 q-points): 32 s on 16 vCPUs (Intel Xeon).", "phono3py, phonon Boltzmann transport by relaxation times with three-phonon scattering, after a fit of force constants to given forces (10 atoms, 910 q-points): 2.5 min on 16 vCPUs (Intel Xeon).", "Together these used 4.0 vCPU-hours."]}}